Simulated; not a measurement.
{"formula": "Sr3Ga2NbO9", "space_group": "P-3m1", "property": "band gap", "method": {"name": "HSE06, without phonons or spin–orbit coupling", "program": "dft", "known_error": "In our tests HSE06 left no gap in two magnets that are measured to have one of about 1 eV or more."}, "notes": ["The calculation keeps the crystal's symmetry, so it could miss a gap that needs orbitals or charges to order, or atoms to pair.", "The remaining notes are on the crystal's structure and ground state.", "r²SCAN can give a metal moments that are too large, or that the real one lacks, and can choose the wrong order."], "caution": "The crystal's structure or ground state is in some doubt; see the notes after the results.", "values": {"band_gap_eV": 0.0, "sizes_of_the_largest_moments_within_atomic_spheres_μB": {"O": 0.31}}, "structure": {"cell": {"a": 5.544, "c": 6.868}, "sites": [["Sr", "1a", 0, 0, 0], ["Sr", "2d", "1/3", "2/3", 0.3224], ["Ga", "2d", "1/3", "2/3", 0.8328], ["Nb", "1b", 0, 0, 0.5], ["O", "3e", 0.5, 0, 0], ["O", "6i", 0.167, 0.833, 0.6668]], "relaxed_in": "r²SCAN", "starting_structure": "a calculated one from the Alexandria database"}, "ground_state": {"method": "r²SCAN", "program": "dft", "energy_above_hull_meV_per_atom": 57, "band_gap_eV": 0.0, "magnetic_order": "antiferromagnetic", "kind_of_order_is_decided_in_this_method": false}, "notes_on_the_results": {"notes": ["The remaining notes are on the crystal's structure and ground state.", "The magnetic order is undecided, since the lowest states are too close to rank with confidence.", "The ground state's Fermi level lies about 0.2 eV below a gap of about 3.7 eV, with 2 holes between them for every 30 atoms. The crystal's carriers and moments are those of holes in its anions' p bands. A functional without exact exchange spreads such holes too far, and so can a hybrid on the same symmetric structure. A real crystal would probably trap them, on single anions or in bonds between two, and not be a magnetic metal."]}, "run_times": {"this_property": ["HSE06 single point with band energies (30 atoms, 50 k-points, bands at 4 k-points, spin-polarised): 2.9 min on 16 vCPUs (AMD EPYC).", "PBEsol+U single point (30 atoms, 9 k-points, spin-polarised): 13 s on 4 vCPUs (AMD EPYC).", "HSE06 single point (30 atoms, 50 k-points, spin-polarised): 1.9 min on 16 vCPUs (AMD EPYC).", "Together these used 78 vCPU-minutes."]}}